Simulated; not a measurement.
{"formula": "Y4Ti3GeO14", "space_group": "R-3m", "property": "point defect", "of": {"defect": "Pm on Y's site", "site": ["Y", "3a", 0, 0, 0]}, "method": {"name": "r²SCAN supercell at one k-point, searched from several starting structures in PBEsol, corrected for its size, and set against HSE06's band edges, with the 4f electrons of Pm held in the core, as many as Pm³⁺ has", "program": "VASP 6.6.1, with our DFT code for the band edges and the permittivity, and pydefect 0.10.1 for the correction", "known_error": "This sort of defect wasn't checked systematically, but donors' levels deeper than 0.1 eV were 0.4 eV from measured ones on average, and anion vacancies' 0.6 eV; any level at which the 4f shell of Pm gains or loses an electron is missing, and so is any charge that needs one; formation energies were 0.5 eV off for Schottky and Frenkel pairs, nearly all in halides, and a like calculation of neutral oxygen vacancies was 0.8 eV off."}, "notes": ["The 4f electrons of Pm are held in the core, so any band edge, level or trapping that they would bring is left out.", "An electron that might trap itself beside it wasn't sought. Only the nearest neighbours are listed, so longer bonds may be left out. In such a compound of Ti, HSE06's gap may be too wide as well as too narrow, and the levels' depths err with it. The edges' error also passes into the formation energies of charged states, and of those with a shallow or localised carrier.", "The remaining notes are on the crystal's structure and ground state.", "In a wide-gap oxide of Ti, V, Nb, Ta, Mo or W, the gap in r²SCAN is typically 0 to 15% below the measured edge of absorption, by our tests."], "caution": "Some of these results are doubtful; see the notes after them.", "structure": {"cell": {"a": 7.116, "c": 17.373}, "sites": [["Y", "3a", 0, 0, 0], ["Y", "9d", 0.5, 0, 0.5], ["Ti", "9e", 0.5, 0, 0], ["Ge", "3b", 0, 0, 0.5], ["O", "6c", 0, 0, 0.1255], ["O", "18h", 0.132, 0.868, 0.4435], ["O", "18h", 0.1362, 0.8638, 0.6949]], "relaxed_in": "r²SCAN", "starting_structure": "a guess, made by putting other elements into another crystal's structure, and relaxing or resizing it with learned potentials"}, "values": {"host_band_gap_eV": 4.49, "stable_charges": [0], "transition_levels": [], "formation_energy_with_fermi_level_at_valence_band_top_eV": {"0": -0.02}, "formation_energy_with_fermi_level_in_mid_gap_eV": -0.02, "growth_for_these_energies": {"favours_the_defect": "most", "chemical_potentials_from_elements_at_0_K_eV": {"Pm": -7.89, "Y": -8.27}, "in_equilibrium_with": ["the phases into which the crystal would decompose, in its place", "solid Y₂Ti₂O₇ (structure by analogy)", "solid Pm₂TiO₅ (structure by analogy)", "solid Pm₂Ti₄O₁₁ (structure by analogy)"]}}, "ground_state": {"method": "r²SCAN", "program": "our DFT code", "energy_above_hull_meV_per_atom": 6, "magnetic_order": "none"}, "notes_on_the_results": {"notes": ["Charges from +2 to −2 were calculated, in a supercell of 88 atoms whose images lie 10.1 Å apart. There, at one mean-value k-point, away from Γ, VASP relaxed 18 defect structures with PBEsol, and then, with r²SCAN, the best at each charge that the defect held. A relaxation stops, often at its first step in the second functional, once it is predicted to gain under 4 meV more in the first or 8 meV in the second, and that gain is counted. One that runs out of steps may have up to 50 meV left. The size correction (after Kumagai and Oba) uses a static permittivity of 42 to 103 by axis. Of two sites it is on the one that is lowest at a charge of 0, by 0.05 eV in PBEsol. Its other charges were started only there, and on another site its levels may differ.", "Aligned by the mean electrostatic potential, HSE06's valence-band top lies 0.73 eV below r²SCAN's, and its conduction-band bottom 0.54 eV above r²SCAN's, whose gap is 3.22 eV with the supercell's settings. Unless it is said below, a deep level stays put while those edges move, so its depth changes by that edge's shift.", "At a charge of 0, it has 8 O at 2.25 to 2.50 Å, where Y had 8 O at 2.18 to 2.48 Å. At a charge of +1 the defect has the localised hole. It is shared by two O, which close from 2.55 to 2.34 Å and hold 38% and 37% of its orbital.", "These energies put the crystal 6 meV per atom above its competing phases of other formulas, which is within the functional's error, so it is taken as level with them, which narrows the chemical potentials' range or fixes them.", "The following capture's numbers are only for information, and aren't settled, since the energy of one of its two charges isn't. At a charge of +1 the defect can capture an electron from the conduction-band bottom, which frees 4.00 eV. The atoms then move, by 2.2 amu^½ Å in mass-weighted distance, and give 1.18 eV to phonons, so the emission peaks at 2.83 eV. Of that relaxation, 0.29 eV is the correction for the cell's size, mostly for the ions' polarisation beyond it. The motion and its forces are only those within the cell. By the forces that set off that motion, the phonons' mean energy is 63 meV, and so the Huang–Rhys factor is 19. That makes the band 0.64 eV wide at half its height in the cold, and 0.70 eV at 300 K. The two states' parabolas cross 1.7 eV up, which is the classical barrier to capture without light. Any error in HSE06's gap passes into these energies.", "A hole traps itself beside it by 0.49 eV, and in the perfect crystal by 0.52 eV, so the defect hardly binds it, and the energy and levels at a charge of +1 aren't counted.", "These numbers aren't settled, and are only for information. With the Fermi level at the valence-band top, the formation energy came out at 0.79 eV at a charge of +2 and −0.50 eV at +1. A localised carrier's energy is from an orbital of the distorted cell without it, and moves with its band edge from r²SCAN to HSE06. Counted from the valence-band top, the runs put the level (+1/0) at 0.49 eV.", "O₂ is taken as no richer than at 1000 K and 1 bar, and all else is at 0 K. When neutral it costs about nothing, so it mixes freely with the host."]}, "run_times": {"this_property": ["Our DFT code, r²SCAN single point (22 atoms, 50 k-points): 5 s on 4 vCPUs (AMD EPYC).", "Our DFT code, HSE06 single point with band energies (22 atoms, 3×3×3 k-mesh, bands at 2 k-points): 47 s on 16 vCPUs (AMD EPYC).", "Our DFT code, r²SCAN single point with band energies (22 atoms, 4×4×4 k-mesh, bands at 4 k-points): 7 s on 4 vCPUs (AMD EPYC).", "Our DFT code, r²SCAN DFPT Γ-point phonons, permittivity and Born charges with their ground state (22 atoms, 50 k-points, further k-points of its own for the field's response): 40 s on 16 vCPUs (AMD EPYC).", "pydefect, finite-size charge corrections, 19 runs: 2 to 6 s each on 4 vCPUs, summing to 50 s.", "Its runs, timed or not, include those on the perfect crystal, and any on an element, but not those behind its hull of competing phases."]}}